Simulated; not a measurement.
{"material": "amorphous SiO₂/largely crystalline HfO₂ with an oxide layer of 75% La and 25% Ga", "family": "dipole layers between amorphous silica and largely crystalline hafnia", "design": {"dopant": "La", "codopant": "Ga", "share": 25}, "added_cations_1e14_per_cm2": {"Ga": 1.81, "La": 5.44}, "method": "Learned potentials made this structure. NEP89 quenched the two films, and PET-MAD relaxed them, and then, with every mass set to 25 u, melted the middle of the stack at 5000 K, held it at 3200 K for 4.5 ps, cooled it to 1400 K in 9 ps and then to 100 K, and relaxed it. r²SCAN at 500 eV (PAW, Γ point, dipole correction) then relaxed it for up to 12 steps, towards 0.12 eV/Å. Atoms tagged 0 stayed where the potentials put them, and those tagged 2 moved as one body. The undoped stacks' and crystalline oxides' values were calculated beforehand in the DFT code, with the same PAW files. A threshold shift is the vacuum step of a blank, which is the same stack with a layer of HfO₂, less this stack's.", "check_against_measurements": "This method missed its check: for six elements, differences between mean shifts were 0.32 V off, where 0.25 was allowed and predicting no change gives 0.44. That supports a large change's direction, and not its size. The other quantities are unchecked. No measured shift was compared for Ga.", "limits": "There is no silicon channel, gate metal or fixed charge, and the layer was put at the interface by hand. The potentials have no explicit long-range electrostatics. PET-MAD's energies favour large dipoles more than r²SCAN's do, so it probably exaggerates differences between layers. The slab's free faces can set its gap. The melt's height is fixed by an assumed volume for each oxide, which the added thickness mostly repeats.", "note": "This is one small glass. Its step scatters from glass to glass by 0.6 to 1.2 V, depending on the layer, so only the mean of many is a prediction. A state's shares are as the DFT code divides it among the atoms, and another division would give other shares.", "zero_of_the_shifts": "The blank only adds HfO₂ to HfO₂, which should shift nothing, yet its vacuum step lies 0.26 ± 0.05 V from that of the stack with no layer, for an unknown cause. So the zero of these shifts is unsure by about that much, and those from the blank were mostly more negative than the measured ones.", "threshold_shift_of_all_cells_V": {"mean": -0.557, "standard_error": 0.062, "cells": 128, "mean_from_the_stack_with_no_layer": -0.292}, "r2SCAN": {"vacuum_step_hafnia_less_silica_eV": 0.469, "slab_gap_eV": 3.735, "highest_filled_state_shares": {"O": 0.95, "Si": 0.0, "Hf": 0.05, "La": 0.0, "Ga": 0.0}, "lowest_empty_state_shares": {"O": 0.67, "Si": 0.29, "Hf": 0.0, "La": 0.03, "Ga": 0.0}, "threshold_shift_V": -1.989, "largest_force_left_eV_per_angstrom": 0.062, "dopants": {"Ga": {"effective_coordination_number": 3.97, "oxygen_bond_angstrom": 1.852, "share_of_its_oxygens_on_Si": 0.5, "share_of_its_oxygens_on_Hf": 0.12}, "La": {"effective_coordination_number": 4.6, "oxygen_bond_angstrom": 2.384, "share_of_its_oxygens_on_Si": 0.16, "share_of_its_oxygens_on_Hf": 0.63}}, "Si_O_Si_bridges": 45, "oxygens_on_one_Si": 6, "O_O_bonds": 0}, "structure_from_the_learned_potentials": {"cell_angstrom": [10.5, 10.5, 30.0], "elements": "O Si O Si O O O Si O O Si Si O O Si Si O Si O Si O O O O O O Si O O Si Si O Si O O O O O O O O O Si O Si Si Si Si O O O O O O O O Si Si O O O O Si Si O O Si O O O O Si O O Hf O Hf O O O O O O O Hf Hf O Hf O O O O O O O O O O O Hf O Hf O O O Hf Hf O Hf O Hf O O O O Hf O O O O O Hf Hf Hf O Hf O Hf O O O O O Hf Hf O Hf Hf Hf O Hf O Hf O La O Ga La O O O O O La O La O O O O Ga La La O", "tags": "10011010111001110001011000111001110010000001100101111000100010110011111012112111111111122212211122222221211122212221212122211111222121122221112211111111111111111111", "positions_angstrom": [[7.429, 3.364, 12.036], [8.084, 5.656, 6.921], [2.458, 1.23, 8.117], [0.924, 1.498, 12.323], [6.008, 7.687, 10.508], [4.621, 7.228, 5.826], [2.584, 3.055, 10.142], [8.967, 0.831, 7.506], [3.815, 6.994, 12.813], [7.058, 9.875, 11.136], [3.07, 3.358, 11.653], [7.81, 8.662, 7.123], [7.625, 8.585, 8.756], [8.321, 6.465, 11.002], [3.02, 6.318, 11.598], [6.526, 9.076, 9.836], [8.011, 5.58, 8.55], [2.859, 3.557, 6.088], [8.404, 7.239, 6.594], [6.672, 6.37, 11.17], [5.014, 1.647, 7.564], [5.584, 8.365, 14.224], [2.323, 2.296, 12.608], [6.356, 9.006, 6.491], [0.539, 3.223, 8.286], [4.599, 8.04, 8.29], [6.083, 3.453, 11.087], [9.351, 4.16, 10.405], [6.414, 6.356, 12.78], [5.016, 5.669, 6.24], [3.93, 6.607, 8.716], [8.634, 1.482, 10.95], [1.24, 7.391, 9.547], [2.566, 4.839, 12.055], [9.648, 1.973, 6.557], [4.716, 5.544, 7.818], [0.982, 0.866, 10.801], [10.43, 6.488, 9.274], [6.643, 5.344, 6.156], [5.637, 10.237, 9.079], [2.336, 6.854, 8.474], [2.965, 3.714, 7.7], [6.07, 1.26, 8.711], [6.201, 4.969, 10.516], [5.151, 6.907, 13.776], [10.417, 3.417, 6.767], [4.815, 8.59, 6.76], [8.054, 0.814, 14.819], [9.85, 0.458, 8.8], [9.611, 9.605, 11.137], [8.276, 0.105, 13.3], [1.884, 0.415, 15.989], [1.718, 7.156, 11.101], [3.967, 4.629, 5.493], [7.546, 1.38, 8.064], [0.984, 8.976, 9.365], [8.395, 0.057, 11.699], [3.644, 0.997, 6.975], [3.87, 9.921, 6.545], [9.304, 4.615, 6.536], [3.958, 6.184, 10.278], [1.226, 3.705, 5.785], [9.095, 5.658, 9.77], [8.936, 2.991, 11.478], [8.76, 9.914, 6.718], [3.258, 1.998, 5.729], [0.136, 10.222, 9.995], [4.946, 3.2, 16.939], [6.037, 2.332, 9.93], [10.234, 2.717, 12.454], [0.686, 0.384, 13.392], [2.073, 2.758, 8.652], [1.347, 4.41, 16.87], [3.248, 9.03, 22.685], [8.471, 3.652, 19.055], [10.27, 2.375, 18.758], [1.496, 7.916, 22.97], [1.489, 7.639, 20.674], [3.178, 2.175, 18.734], [7.85, 7.588, 15.838], [8.526, 10.395, 20.723], [8.472, 7.641, 20.91], [4.971, 2.366, 20.77], [1.492, 2.41, 20.768], [3.183, 0.934, 20.358], [3.322, 6.158, 20.401], [1.475, 10.356, 20.552], [10.246, 0.003, 24.073], [8.495, 4.1, 24.499], [4.994, 4.1, 24.507], [9.963, 7.53, 18.894], [8.498, 1.294, 24.448], [1.498, 9.354, 24.497], [3.169, 9.961, 18.705], [5.015, 5.04, 20.568], [1.52, 5.102, 20.51], [10.245, 9.03, 22.684], [8.495, 9.352, 24.499], [4.995, 6.543, 24.45], [3.247, 5.25, 24.075], [10.243, 1.253, 22.489], [3.248, 10.499, 24.076], [1.493, 6.544, 24.442], [8.537, 2.407, 20.787], [1.492, 1.296, 24.446], [10.282, 1.028, 20.319], [10.215, 6.212, 20.419], [8.427, 5.107, 20.544], [6.746, 0.001, 24.076], [3.248, 3.78, 22.684], [8.494, 2.664, 22.973], [4.962, 10.36, 20.482], [6.742, 3.781, 22.686], [3.248, 1.253, 22.493], [4.996, 9.351, 24.503], [1.442, 3.699, 18.977], [6.74, 6.504, 22.494], [6.834, 10.091, 18.837], [6.743, 9.032, 22.683], [3.585, 7.346, 18.811], [10.246, 6.502, 22.489], [8.494, 7.916, 22.973], [6.744, 5.249, 24.077], [1.406, 8.812, 18.98], [5.025, 7.614, 20.857], [8.454, 8.948, 19.342], [6.814, 7.597, 18.903], [5.089, 8.834, 19.073], [1.499, 4.102, 24.499], [3.247, 6.503, 22.492], [4.999, 1.294, 24.452], [8.659, 3.959, 16.977], [8.497, 6.541, 24.443], [5.032, 3.536, 19.023], [6.701, 6.203, 20.345], [10.247, 3.778, 22.684], [4.996, 7.913, 22.974], [1.498, 2.664, 22.972], [10.247, 5.25, 24.072], [5.011, 8.98, 16.996], [6.746, 0.999, 20.367], [10.206, 9.997, 18.8], [4.995, 2.663, 22.976], [6.744, 1.255, 22.492], [10.194, 3.134, 15.535], [10.491, 8.397, 14.876], [0.501, 10.133, 15.089], [9.994, 6.423, 16.802], [9.584, 5.4, 14.686], [9.501, 0.691, 15.577], [3.3, 4.77, 18.738], [7.836, 2.42, 14.745], [4.682, 3.286, 11.893], [6.623, 4.145, 15.873], [6.794, 2.332, 18.866], [3.843, 0.744, 16.779], [6.825, 0.077, 15.544], [1.501, 7.62, 17.27], [4.938, 5.864, 14.993], [6.656, 4.84, 18.624], [6.427, 8.78, 15.831], [3.166, 6.134, 16.831], [8.927, 7.346, 13.762], [10.212, 4.916, 18.84]]}, "structure_after_r2SCAN": {"cell_angstrom": [10.5, 10.5, 30.0], "elements": "O Si O Si O O O Si O O Si Si O O Si Si O Si O Si O O O O O O Si O O Si Si O Si O O O O O O O O O Si O Si Si Si Si O O O O O O O O Si Si O O O O Si Si O O Si O O O O Si O O Hf O Hf O O O O O O O Hf Hf O Hf O O O O O O O O O O O Hf O Hf O O O Hf Hf O Hf O Hf O O O O Hf O O O O O Hf Hf Hf O Hf O Hf O O O O O Hf Hf O Hf Hf Hf O Hf O Hf O La O Ga La O O O O O La O La O O O O Ga La La O", "tags": "10011010111001110001011000111001110010000001100101111000100010110011111012112111111111122212211122222221211122212221212122211111222121122221112211111111111111111111", "positions_angstrom": [[7.443, 3.394, 11.984], [8.084, 5.656, 6.921], [2.458, 1.23, 8.117], [0.955, 1.518, 12.256], [5.998, 7.703, 10.49], [4.621, 7.228, 5.826], [2.59, 3.119, 10.125], [8.967, 0.831, 7.506], [3.83, 7.111, 12.753], [7.095, 9.892, 11.116], [3.085, 3.406, 11.641], [7.81, 8.662, 7.123], [7.625, 8.585, 8.756], [8.31, 6.494, 10.96], [3.032, 6.357, 11.595], [6.536, 9.09, 9.842], [8.011, 5.58, 8.55], [2.859, 3.557, 6.088], [8.404, 7.239, 6.594], [6.665, 6.369, 11.117], [5.014, 1.647, 7.564], [5.729, 8.502, 13.998], [2.347, 2.316, 12.564], [6.356, 9.006, 6.491], [0.539, 3.223, 8.286], [4.599, 8.04, 8.29], [6.094, 3.477, 11.052], [9.373, 4.181, 10.382], [6.389, 6.329, 12.71], [5.016, 5.669, 6.24], [3.93, 6.607, 8.716], [8.648, 1.516, 10.89], [1.238, 7.393, 9.545], [2.593, 4.88, 12.089], [9.648, 1.973, 6.557], [4.716, 5.544, 7.818], [1.02, 0.913, 10.716], [10.43, 6.488, 9.274], [6.643, 5.344, 6.156], [5.637, 10.237, 9.079], [2.336, 6.854, 8.474], [2.965, 3.714, 7.7], [6.07, 1.26, 8.711], [6.211, 4.975, 10.436], [5.202, 7.044, 13.673], [10.417, 3.417, 6.767], [4.815, 8.59, 6.76], [8.114, 0.946, 14.763], [9.85, 0.458, 8.8], [9.632, 9.638, 11.125], [8.303, 0.202, 13.253], [1.951, 0.58, 15.794], [1.716, 7.164, 11.09], [3.967, 4.629, 5.493], [7.546, 1.38, 8.064], [0.984, 8.976, 9.365], [8.419, 0.106, 11.672], [3.644, 0.997, 6.975], [3.87, 9.921, 6.545], [9.304, 4.615, 6.536], [3.96, 6.178, 10.27], [1.226, 3.705, 5.785], [9.097, 5.67, 9.765], [8.952, 3.01, 11.451], [8.76, 9.914, 6.718], [3.258, 1.998, 5.729], [0.156, 10.236, 9.986], [5.032, 3.348, 16.739], [6.024, 2.332, 9.917], [10.27, 2.733, 12.393], [0.712, 0.353, 13.252], [2.073, 2.758, 8.652], [1.415, 4.542, 16.665], [3.34, 9.154, 22.47], [8.568, 3.792, 18.877], [10.366, 2.517, 18.528], [1.587, 8.039, 22.756], [1.573, 7.765, 20.471], [3.291, 2.313, 18.533], [7.861, 7.635, 15.671], [8.613, 10.527, 20.506], [8.557, 7.773, 20.687], [5.059, 2.491, 20.557], [1.581, 2.537, 20.542], [3.275, 1.06, 20.154], [3.407, 6.288, 20.208], [1.559, 10.483, 20.34], [10.338, 0.126, 23.858], [8.586, 4.224, 24.285], [5.085, 4.223, 24.292], [10.06, 7.681, 18.696], [8.589, 1.418, 24.234], [1.59, 9.478, 24.282], [3.263, 10.11, 18.509], [5.11, 5.17, 20.356], [1.613, 5.231, 20.34], [10.337, 9.154, 22.469], [8.586, 9.476, 24.284], [5.087, 6.667, 24.235], [3.339, 5.374, 23.861], [10.334, 1.377, 22.274], [3.34, 10.623, 23.861], [1.584, 6.668, 24.227], [8.645, 2.532, 20.568], [1.583, 1.419, 24.231], [10.367, 1.156, 20.096], [10.307, 6.36, 20.223], [8.51, 5.242, 20.338], [6.838, 0.124, 23.861], [3.34, 3.904, 22.47], [8.586, 2.788, 22.759], [5.048, 10.486, 20.287], [6.834, 3.905, 22.471], [3.339, 1.377, 22.279], [5.088, 9.475, 24.288], [1.536, 3.839, 18.815], [6.832, 6.628, 22.279], [6.904, 10.228, 18.63], [6.835, 9.156, 22.469], [3.628, 7.507, 18.632], [10.337, 6.626, 22.274], [8.586, 8.039, 22.758], [6.836, 5.373, 23.863], [1.499, 8.951, 18.789], [5.12, 7.741, 20.637], [8.539, 9.091, 19.133], [6.898, 7.734, 18.684], [5.165, 8.966, 18.885], [1.59, 4.226, 24.284], [3.339, 6.627, 22.277], [5.091, 1.418, 24.237], [8.782, 4.153, 16.811], [8.589, 6.665, 24.228], [5.117, 3.673, 18.836], [6.792, 6.343, 20.134], [10.338, 3.902, 22.469], [5.087, 8.037, 22.76], [1.589, 2.788, 22.757], [10.338, 5.374, 23.858], [5.051, 9.078, 16.794], [6.83, 1.129, 20.156], [10.295, 10.144, 18.58], [5.086, 2.787, 22.761], [6.836, 1.379, 22.277], [10.313, 3.228, 15.459], [10.512, 8.497, 14.771], [0.559, 10.215, 15.004], [10.074, 6.558, 16.634], [9.637, 5.524, 14.478], [9.578, 0.802, 15.476], [3.375, 4.906, 18.556], [7.901, 2.542, 14.655], [4.696, 3.332, 11.863], [6.737, 4.36, 15.777], [6.888, 2.478, 18.665], [3.944, 0.905, 16.587], [6.896, 0.185, 15.471], [1.573, 7.788, 17.055], [4.988, 6.059, 14.923], [6.741, 4.98, 18.403], [6.489, 8.881, 15.679], [3.231, 6.282, 16.657], [8.96, 7.456, 13.618], [10.321, 5.054, 18.67]]}, "run_times": ["melt and quench of 2 cells with the learned potential PET-MAD, 64 runs (164 atoms): 2,234 to 7,259 s each on 4 vCPUs (AMD EPYC, Intel Xeon).", "r²SCAN relaxation, 128 runs (164 atoms): 120 to 1,363 s each on 16 vCPUs (AMD EPYC, Intel Xeon).", "HSE06 single point, 4 runs (164 atoms): 431 to 812 s each on 16 vCPUs (AMD EPYC, Intel Xeon)."]}